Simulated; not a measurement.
{"material": "amorphous LuScO₃ on 4H-SiC", "family": "amorphous insulators on GaN and silicon carbide", "design": {"channel": "4H-SiC", "host": "Lu", "guest": "Sc", "share": 0.5, "nitrogen": 0}, "what": "one periodic stack of amorphous LuScO₃ and 4H-SiC(0001), with two interfaces", "formula": "Lu19Sc19C120H24O69Si120", "method": "Quenched from the melt with the learned potential PET-MAD, and partly relaxed in r²SCAN with the channel's inner planes held. The barriers use this stack's line-up, HSE06 edges for the channel, and dielectric-dependent PBE0 edges for the vibrating glass. The channel is two mirrored halves, whose backs are capped with hydrogen and face each other across a gap.", "check_against_measurements": {"summary": "Barriers for holes were compared with 18 photoemission values from three groups, mostly of simple oxides on GaN. A change of insulator within one group's values was 0.63 eV off, against 1.03 eV for predicting no change, but among the metal oxides alone it was hardly better than predicting no change. Barriers for electrons failed the same check (1.6 eV off, no better than no change), and oxynitrides, the interface's own dipole and the other properties are unchecked.", "properties": {"barrier for holes": {"bar": "missed, with an error in a change of 0.63 eV, where 0.5 was allowed and predicting no change gives 1.03", "least_change_taken_as_resolved": "0.65 eV"}}, "failed": {"barrier for electrons": "an error in a change of 1.63 eV, against a bar of 0.50 and 1.60 for predicting no change"}}, "known_limit": "Against 12 measured cases on GaN and SiC, ten of this method's conduction edges were within about 0.8 eV, as often high as low. MgO's was about 3 eV too low, and that of an oxide of Al and Ti 1.5 eV too high. So a change in the barrier for electrons between insulators was no better than predicting none.", "caveats": ["By our own rule, a cell is partly crystallised if its cations' strongest Bragg peak is over half a perfect crystal's. Glassy ones have 0.15 to 0.4 of it, and some lie between.", "The hybrid's gaps of these glasses can miss those of real films by about 2 eV either way. Silica's is 9.9 eV against a measured 8.9 (Afanas'ev and Stesmans, 2000), and MgO's barriers on GaN are 2.3 eV for holes and 0.1 for electrons, against a measured 1.2 and 2.8 (Supardan and colleagues, 2019)."], "quench_ps": 14.1, "partly_crystallised": false, "strongest_bragg_peak_of_the_cations": 0.377, "barriers_ev": {"electrons": 0.394, "holes": 2.274}, "r2scan_gap_at_one_k_point_ev": 2.577, "largest_force_left_ev_angstrom": 0.05, "structure_from_learned_potential": {"lattice_angstrom": [[9.228, 5.328, 0.0], [-9.228, 5.328, 0.0], [0.0, 0.0, 44.299]], "sites_fractional": [["Si", 0.9985, 0.5062, 0.618], ["Si", 0.1701, 0.8364, 0.6185], ["Si", 0.9951, 0.9968, 0.6206], ["Si", 0.1623, 0.3319, 0.6172], ["Si", 0.3278, 0.6657, 0.6186], ["Si", 0.3291, 0.1641, 0.6175], ["Si", 0.4919, 0.4959, 0.6193], ["Si", 0.6612, 0.8317, 0.6193], ["Si", 0.5052, 0.0012, 0.6181], ["Si", 0.665, 0.3296, 0.6191], ["Si", 0.8309, 0.6655, 0.6202], ["Si", 0.8374, 0.1721, 0.6182], ["C", 0.1651, 0.6691, 0.6038], ["C", 0.3364, 0.0009, 0.6043], ["C", 0.1614, 0.1632, 0.6044], ["C", 0.3301, 0.4994, 0.6042], ["C", 0.4971, 0.8316, 0.6044], ["C", 0.4978, 0.3323, 0.605], ["C", 0.6634, 0.6646, 0.606], ["C", 0.8307, 0.9995, 0.6054], ["C", 0.6686, 0.1672, 0.604], ["C", 0.8294, 0.5001, 0.6049], ["C", 0.9987, 0.832, 0.6058], ["C", 0.9999, 0.3387, 0.6038], ["Si", 0.1664, 0.6671, 0.5616], ["Si", 0.334, 1.0, 0.5617], ["Si", 0.1652, 0.1655, 0.5618], ["Si", 0.333, 0.5, 0.5617], ["Si", 0.4996, 0.833, 0.5618], ["Si", 0.4998, 0.3334, 0.562], ["Si", 0.6662, 0.6661, 0.5624], ["Si", 0.8329, 0.9998, 0.5623], ["Si", 0.667, 0.1668, 0.5616], ["Si", 0.8325, 0.5003, 0.562], ["Si", 0.9995, 0.8329, 0.5624], ["Si", 0.9999, 0.3345, 0.5615], ["C", 0.1667, 0.5, 0.5477], ["C", 0.3333, 0.8333, 0.5477], ["C", 0.1667, 1.0, 0.5477], ["C", 0.3333, 0.3333, 0.5477], ["C", 0.5, 0.6667, 0.5477], ["C", 0.5, 0.1667, 0.5477], ["C", 0.6667, 0.5, 0.5477], ["C", 0.8333, 0.8333, 0.5477], ["C", 0.6667, 1.0, 0.5477], ["C", 0.8333, 0.3333, 0.5477], ["C", 0.0, 0.6667, 0.5477], ["C", 0.0, 0.1667, 0.5477], ["Si", 0.1667, 0.5, 0.5049], ["Si", 0.3333, 0.8333, 0.5049], ["Si", 0.1667, 1.0, 0.5049], ["Si", 0.3333, 0.3333, 0.5049], ["Si", 0.5, 0.6667, 0.5049], ["Si", 0.5, 0.1667, 0.5049], ["Si", 0.6667, 0.5, 0.5049], ["Si", 0.8333, 0.8333, 0.5049], ["Si", 0.6667, 1.0, 0.5049], ["Si", 0.8333, 0.3333, 0.5049], ["Si", 0.0, 0.6667, 0.5049], ["Si", 0.0, 0.1667, 0.5049], ["C", 0.1667, 0.6667, 0.4907], ["C", 0.3333, 0.0, 0.4907], ["C", 0.1667, 0.1667, 0.4907], ["C", 0.3333, 0.5, 0.4907], ["C", 0.5, 0.8333, 0.4907], ["C", 0.5, 0.3333, 0.4907], ["C", 0.6667, 0.6667, 0.4907], ["C", 0.8333, 0.0, 0.4907], ["C", 0.6667, 0.1667, 0.4907], ["C", 0.8333, 0.5, 0.4907], ["C", 0.0, 0.8333, 0.4907], ["C", 0.0, 0.3333, 0.4907], ["Si", 0.1667, 0.6667, 0.4481], ["Si", 0.3333, 0.0, 0.4481], ["Si", 0.1667, 0.1667, 0.4481], ["Si", 0.3333, 0.5, 0.4481], ["Si", 0.5, 0.8333, 0.4481], ["Si", 0.5, 0.3333, 0.4481], ["Si", 0.6667, 0.6667, 0.4481], ["Si", 0.8333, 0.0, 0.4481], ["Si", 0.6667, 0.1667, 0.4481], ["Si", 0.8333, 0.5, 0.4481], ["Si", 0.0, 0.8333, 0.4481], ["Si", 0.0, 0.3333, 0.4481], ["C", 1.0, 0.5, 0.434], ["C", 0.1667, 0.8333, 0.434], ["C", 0.0, 0.0, 0.434], ["C", 0.1667, 0.3333, 0.434], ["C", 0.3333, 0.6667, 0.434], ["C", 0.3333, 0.1667, 0.434], ["C", 0.5, 0.5, 0.434], ["C", 0.6667, 0.8333, 0.434], ["C", 0.5, 1.0, 0.434], ["C", 0.6667, 0.3333, 0.434], ["C", 0.8333, 0.6667, 0.434], ["C", 0.8333, 0.1667, 0.434], ["Si", 1.0, 0.5, 0.3913], ["Si", 0.1667, 0.8333, 0.3913], ["Si", 0.0, 0.0, 0.3913], ["Si", 0.1667, 0.3333, 0.3913], ["Si", 0.3333, 0.6667, 0.3913], ["Si", 0.3333, 0.1667, 0.3913], ["Si", 0.5, 0.5, 0.3913], ["Si", 0.6667, 0.8333, 0.3913], ["Si", 0.5, 1.0, 0.3913], ["Si", 0.6667, 0.3333, 0.3913], ["Si", 0.8333, 0.6667, 0.3913], ["Si", 0.8333, 0.1667, 0.3913], ["C", 0.1667, 0.6667, 0.377], ["C", 0.3333, 0.0, 0.377], ["C", 0.1667, 0.1667, 0.377], ["C", 0.3333, 0.5, 0.377], ["C", 0.5, 0.8333, 0.377], ["C", 0.5, 0.3333, 0.377], ["C", 0.6667, 0.6667, 0.377], ["C", 0.8333, 0.0, 0.377], ["C", 0.6667, 0.1667, 0.377], ["C", 0.8333, 0.5, 0.377], ["C", 0.0, 0.8333, 0.377], ["C", 0.0, 0.3333, 0.377], ["H", 0.1667, 0.6667, 0.3529], ["H", 0.3333, 0.0, 0.3529], ["H", 0.1667, 0.1667, 0.3529], ["H", 0.3333, 0.5, 0.3529], ["H", 0.5, 0.8333, 0.3529], ["H", 0.5, 0.3333, 0.3529], ["H", 0.6667, 0.6667, 0.3529], ["H", 0.8333, 0.0, 0.3529], ["H", 0.6667, 0.1667, 0.3529], ["H", 0.8333, 0.5, 0.3529], ["H", 0.0, 0.8333, 0.3529], ["H", 0.0, 0.3333, 0.3529], ["Si", 0.0043, 0.5079, 0.0002], ["Si", 0.1667, 0.8404, 0.0008], ["Si", 0.9978, 0.0016, 0.9987], ["Si", 0.1666, 0.3373, 0.999], ["Si", 0.3346, 0.6711, 0.0022], ["Si", 0.3335, 0.1698, 0.9996], ["Si", 0.497, 0.5019, 0.9985], ["Si", 0.6659, 0.8364, 0.0011], ["Si", 0.5002, 0.0041, 0.9994], ["Si", 0.666, 0.3376, 0.0001], ["Si", 0.8319, 0.6691, 0.9984], ["Si", 0.8349, 0.1749, 0.9981], ["C", 0.1684, 0.6734, 0.0148], ["C", 0.3346, 0.0048, 0.0143], ["C", 0.1651, 0.1687, 0.013], ["C", 0.3324, 0.5016, 0.0141], ["C", 0.5009, 0.838, 0.015], ["C", 0.4988, 0.3369, 0.0138], ["C", 0.6646, 0.6674, 0.0135], ["C", 0.8339, 0.0058, 0.0131], ["C", 0.6675, 0.1706, 0.0134], ["C", 0.8343, 0.504, 0.0137], ["C", 0.9975, 0.8361, 0.0139], ["C", 0.0013, 0.3381, 0.0136], ["Si", 0.1667, 0.6678, 0.0572], ["Si", 0.3338, 0.001, 0.0568], ["Si", 0.1662, 0.1668, 0.0563], ["Si", 0.3332, 0.4998, 0.0568], ["Si", 0.5003, 0.8344, 0.0572], ["Si", 0.4997, 0.334, 0.0566], ["Si", 0.6661, 0.6663, 0.0564], ["Si", 0.8338, 0.0014, 0.0564], ["Si", 0.6671, 0.1673, 0.0564], ["Si", 0.8335, 0.5008, 0.0565], ["Si", 0.9992, 0.8338, 0.0566], ["Si", 0.0001, 0.3339, 0.0565], ["C", 0.1667, 0.5, 0.0709], ["C", 0.3333, 0.8333, 0.0709], ["C", 0.1667, 1.0, 0.0709], ["C", 0.3333, 0.3333, 0.0709], ["C", 0.5, 0.6667, 0.0709], ["C", 0.5, 0.1667, 0.0709], ["C", 0.6667, 0.5, 0.0709], ["C", 0.8333, 0.8333, 0.0709], ["C", 0.6667, 1.0, 0.0709], ["C", 0.8333, 0.3333, 0.0709], ["C", 0.0, 0.6667, 0.0709], ["C", 0.0, 0.1667, 0.0709], ["Si", 0.1667, 0.5, 0.1137], ["Si", 0.3333, 0.8333, 0.1137], ["Si", 0.1667, 1.0, 0.1137], ["Si", 0.3333, 0.3333, 0.1137], ["Si", 0.5, 0.6667, 0.1137], ["Si", 0.5, 0.1667, 0.1137], ["Si", 0.6667, 0.5, 0.1137], ["Si", 0.8333, 0.8333, 0.1137], ["Si", 0.6667, 1.0, 0.1137], ["Si", 0.8333, 0.3333, 0.1137], ["Si", 0.0, 0.6667, 0.1137], ["Si", 0.0, 0.1667, 0.1137], ["C", 0.1667, 0.6667, 0.1279], ["C", 0.3333, 0.0, 0.1279], ["C", 0.1667, 0.1667, 0.1279], ["C", 0.3333, 0.5, 0.1279], ["C", 0.5, 0.8333, 0.1279], ["C", 0.5, 0.3333, 0.1279], ["C", 0.6667, 0.6667, 0.1279], ["C", 0.8333, 0.0, 0.1279], ["C", 0.6667, 0.1667, 0.1279], ["C", 0.8333, 0.5, 0.1279], ["C", 0.0, 0.8333, 0.1279], ["C", 0.0, 0.3333, 0.1279], ["Si", 0.1667, 0.6667, 0.1705], ["Si", 0.3333, 0.0, 0.1705], ["Si", 0.1667, 0.1667, 0.1705], ["Si", 0.3333, 0.5, 0.1705], ["Si", 0.5, 0.8333, 0.1705], ["Si", 0.5, 0.3333, 0.1705], ["Si", 0.6667, 0.6667, 0.1705], ["Si", 0.8333, 0.0, 0.1705], ["Si", 0.6667, 0.1667, 0.1705], ["Si", 0.8333, 0.5, 0.1705], ["Si", 0.0, 0.8333, 0.1705], ["Si", 0.0, 0.3333, 0.1705], ["C", 1.0, 0.5, 0.1846], ["C", 0.1667, 0.8333, 0.1846], ["C", 0.0, 0.0, 0.1846], ["C", 0.1667, 0.3333, 0.1846], ["C", 0.3333, 0.6667, 0.1846], ["C", 0.3333, 0.1667, 0.1846], ["C", 0.5, 0.5, 0.1846], ["C", 0.6667, 0.8333, 0.1846], ["C", 0.5, 1.0, 0.1846], ["C", 0.6667, 0.3333, 0.1846], ["C", 0.8333, 0.6667, 0.1846], ["C", 0.8333, 0.1667, 0.1846], ["Si", 1.0, 0.5, 0.2273], ["Si", 0.1667, 0.8333, 0.2273], ["Si", 0.0, 0.0, 0.2273], ["Si", 0.1667, 0.3333, 0.2273], ["Si", 0.3333, 0.6667, 0.2273], ["Si", 0.3333, 0.1667, 0.2273], ["Si", 0.5, 0.5, 0.2273], ["Si", 0.6667, 0.8333, 0.2273], ["Si", 0.5, 1.0, 0.2273], ["Si", 0.6667, 0.3333, 0.2273], ["Si", 0.8333, 0.6667, 0.2273], ["Si", 0.8333, 0.1667, 0.2273], ["C", 0.1667, 0.6667, 0.2416], ["C", 0.3333, 0.0, 0.2416], ["C", 0.1667, 0.1667, 0.2416], ["C", 0.3333, 0.5, 0.2416], ["C", 0.5, 0.8333, 0.2416], ["C", 0.5, 0.3333, 0.2416], ["C", 0.6667, 0.6667, 0.2416], ["C", 0.8333, 0.0, 0.2416], ["C", 0.6667, 0.1667, 0.2416], ["C", 0.8333, 0.5, 0.2416], ["C", 0.0, 0.8333, 0.2416], ["C", 0.0, 0.3333, 0.2416], ["H", 0.1667, 0.6667, 0.2657], ["H", 0.3333, 0.0, 0.2657], ["H", 0.1667, 0.1667, 0.2657], ["H", 0.3333, 0.5, 0.2657], ["H", 0.5, 0.8333, 0.2657], ["H", 0.5, 0.3333, 0.2657], ["H", 0.6667, 0.6667, 0.2657], ["H", 0.8333, 0.0, 0.2657], ["H", 0.6667, 0.1667, 0.2657], ["H", 0.8333, 0.5, 0.2657], ["H", 0.0, 0.8333, 0.2657], ["H", 0.0, 0.3333, 0.2657], ["O", 0.6131, 0.7927, 0.9037], ["O", 0.8796, 0.817, 0.8313], ["Sc", 0.7072, 0.1024, 0.687], ["O", 0.6157, 0.488, 0.832], ["Sc", 0.2705, 0.8194, 0.7633], ["O", 0.1027, 0.3716, 0.8365], ["Sc", 0.587, 0.9062, 0.7485], ["O", 0.1865, 0.8468, 0.6558], ["O", 0.7456, 0.0957, 0.8324], ["O", 0.511, 0.1627, 0.8394], ["O", 0.6624, 0.8366, 0.9639], ["Sc", 0.5613, 0.2396, 0.7371], ["O", 0.0351, 0.3426, 0.7662], ["O", 0.0583, 0.0905, 0.9059], ["Sc", 0.5117, 0.8498, 0.9387], ["Sc", 0.3335, 0.0303, 0.8678], ["O", 0.828, 0.6634, 0.6588], ["Sc", 0.4419, 0.7822, 0.8749], ["O", 0.4745, 0.4842, 0.6569], ["Lu", 0.0364, 0.7062, 0.6883], ["O", 0.0646, 0.5653, 0.7178], ["O", 0.3342, 0.6953, 0.9138], ["Lu", 0.0415, 0.3983, 0.6845], ["O", 0.4911, 0.9828, 0.8859], ["O", 0.5298, 0.7219, 0.84], ["O", 0.3176, 0.1527, 0.6543], ["Lu", 0.447, 0.6557, 0.689], ["O", 0.8636, 0.2658, 0.7145], ["O", 0.8807, 0.2659, 0.899], ["Lu", 0.8378, 0.3939, 0.9319], ["O", 0.2074, 0.6328, 0.7831], ["Lu", 0.2947, 0.5725, 0.8197], ["Sc", 0.9374, 0.248, 0.8087], ["Lu", 0.6192, 0.6165, 0.871], ["O", 0.1697, 0.8909, 0.8435], ["O", 0.8266, 0.6731, 0.9617], ["Lu", 0.9197, 0.1347, 0.7447], ["O", 0.2439, 0.1751, 0.8407], ["Sc", 0.0022, 0.2152, 0.9297], ["Sc", 0.6043, 0.1287, 0.8014], ["O", 0.7335, 0.0959, 0.7699], ["Sc", 0.1782, 0.0187, 0.9333], ["O", 0.5414, 0.0614, 0.7166], ["O", 0.4398, 0.2565, 0.7063], ["Lu", 0.5011, 0.3294, 0.9306], ["O", 0.166, 0.8519, 0.9639], ["O", 0.4005, 0.7317, 0.7324], ["Sc", 0.8105, 0.8455, 0.6844], ["Lu", 0.3693, 0.022, 0.6832], ["Lu", 0.7433, 0.6609, 0.7486], ["O", 0.4342, 0.4538, 0.8979], ["O", 0.961, 0.07, 0.7952], ["Lu", 0.255, 0.2623, 0.6871], ["O", 0.3331, 0.1685, 0.9623], ["O", 0.1521, 0.324, 0.6539], ["O", 0.4999, 0.9973, 0.9627], ["Sc", 0.0605, 0.4651, 0.8735], ["O", 0.1587, 0.9301, 0.7783], ["O", 0.1744, 0.8684, 0.9053], ["Lu", 0.257, 0.5049, 0.7524], ["O", 0.5037, 0.2294, 0.7786], ["O", 0.6491, 0.8228, 0.6565], ["O", 0.6599, 0.3344, 0.9014], ["O", 0.3578, 0.4513, 0.7883], ["Sc", 0.8084, 0.5195, 0.8162], ["O", 0.8476, 0.1956, 0.9609], ["Lu", 0.8076, 0.8167, 0.9321], ["O", 0.9791, 0.9803, 0.6574], ["O", 0.3391, 0.6748, 0.9651], ["O", 0.6624, 0.3423, 0.9633], ["Sc", 0.0995, 0.9591, 0.7386], ["Lu", 0.9083, 0.4477, 0.7527], ["O", 0.5231, 0.0084, 0.6554], ["O", 0.4602, 0.9295, 0.7815], ["O", 0.2163, 0.8883, 0.7184], ["Lu", 0.7427, 0.8934, 0.8142], ["O", 0.8023, 0.341, 0.7982], ["Lu", 0.6353, 0.4644, 0.6839], ["O", 0.7514, 0.968, 0.7121], ["Sc", 0.228, 0.2556, 0.8813], ["O", 0.2641, 0.4508, 0.7063], ["O", 0.011, 0.5741, 0.906], ["O", 0.1691, 0.3431, 0.9615], ["Sc", 0.1636, 0.7028, 0.9349], ["O", 0.9936, 0.999, 0.9608], ["O", 0.4814, 0.4929, 0.961], ["O", 0.1613, 0.3836, 0.9037], ["Sc", 0.3275, 0.5098, 0.933], ["O", 0.9997, 0.5266, 0.6552], ["O", 0.6646, 0.3228, 0.6558], ["Sc", 0.0801, 0.9744, 0.8169], ["O", 0.0186, 0.5244, 0.9634], ["O", 0.877, 0.6118, 0.7758], ["Lu", 0.0052, 0.7311, 0.8727], ["O", 0.6804, 0.8003, 0.7702], ["O", 0.7201, 0.4451, 0.728], ["Lu", 0.4286, 0.3155, 0.8123], ["O", 0.2437, 0.6512, 0.8581], ["O", 0.8548, 0.1933, 0.6548], ["O", 0.8157, 0.7034, 0.8941], ["O", 0.3174, 0.6616, 0.655], ["O", 0.6368, 0.6508, 0.7064], ["O", 0.1036, 0.1337, 0.722], ["Lu", 0.677, 0.1816, 0.8728], ["O", 0.3322, 0.1625, 0.9015], ["O", 0.923, 0.7964, 0.7185], ["O", 0.9321, 0.5284, 0.8491]]}, "structure_after_r2scan": {"lattice_angstrom": [[9.228, 5.328, 0.0], [-9.228, 5.328, 0.0], [0.0, 0.0, 44.299]], "sites_fractional": [["Si", 0.0001, 0.5006, 0.6177], ["Si", 0.167, 0.8317, 0.6184], ["Si", 0.9992, 0.9976, 0.621], ["Si", 0.1645, 0.3302, 0.6175], ["Si", 0.3317, 0.6659, 0.6194], ["Si", 0.3354, 0.1644, 0.6177], ["Si", 0.4943, 0.495, 0.6184], ["Si", 0.6654, 0.8329, 0.6195], ["Si", 0.5056, 0.9997, 0.6177], ["Si", 0.6686, 0.3321, 0.6186], ["Si", 0.8339, 0.6647, 0.6197], ["Si", 0.8346, 0.1673, 0.6184], ["C", 0.1668, 0.6664, 0.6043], ["C", 0.3355, 0.9979, 0.6047], ["C", 0.1663, 0.1631, 0.605], ["C", 0.3311, 0.4989, 0.6044], ["C", 0.5, 0.8309, 0.6046], ["C", 0.5007, 0.3321, 0.6044], ["C", 0.6656, 0.6647, 0.6061], ["C", 0.8338, 0.9988, 0.6055], ["C", 0.6688, 0.1668, 0.604], ["C", 0.8334, 0.5, 0.6045], ["C", 0.9996, 0.8324, 0.6054], ["C", 0.9996, 0.3334, 0.6041], ["Si", 0.1668, 0.6666, 0.5618], ["Si", 0.3337, 0.9994, 0.5618], ["Si", 0.1662, 0.1655, 0.562], ["Si", 0.3328, 0.5, 0.5618], ["Si", 0.5, 0.8326, 0.5619], ["Si", 0.5001, 0.3331, 0.5618], ["Si", 0.6666, 0.6664, 0.5625], ["Si", 0.8335, 0.9996, 0.5624], ["Si", 0.6672, 0.1668, 0.5616], ["Si", 0.8332, 0.5002, 0.5619], ["Si", 0.9997, 0.8332, 0.5623], ["Si", 0.9997, 0.3334, 0.5616], ["C", 0.1667, 0.5, 0.5477], ["C", 0.3333, 0.8333, 0.5477], ["C", 0.1667, 1.0, 0.5477], ["C", 0.3333, 0.3333, 0.5477], ["C", 0.5, 0.6667, 0.5477], ["C", 0.5, 0.1667, 0.5477], ["C", 0.6667, 0.5, 0.5477], ["C", 0.8333, 0.8333, 0.5477], ["C", 0.6667, 1.0, 0.5477], ["C", 0.8333, 0.3333, 0.5477], ["C", 0.0, 0.6667, 0.5477], ["C", 0.0, 0.1667, 0.5477], ["Si", 0.1667, 0.5, 0.5049], ["Si", 0.3333, 0.8333, 0.5049], ["Si", 0.1667, 1.0, 0.5049], ["Si", 0.3333, 0.3333, 0.5049], ["Si", 0.5, 0.6667, 0.5049], ["Si", 0.5, 0.1667, 0.5049], ["Si", 0.6667, 0.5, 0.5049], ["Si", 0.8333, 0.8333, 0.5049], ["Si", 0.6667, 1.0, 0.5049], ["Si", 0.8333, 0.3333, 0.5049], ["Si", 0.0, 0.6667, 0.5049], ["Si", 0.0, 0.1667, 0.5049], ["C", 0.1667, 0.6667, 0.4907], ["C", 0.3333, 0.0, 0.4907], ["C", 0.1667, 0.1667, 0.4907], ["C", 0.3333, 0.5, 0.4907], ["C", 0.5, 0.8333, 0.4907], ["C", 0.5, 0.3333, 0.4907], ["C", 0.6667, 0.6667, 0.4907], ["C", 0.8333, 0.0, 0.4907], ["C", 0.6667, 0.1667, 0.4907], ["C", 0.8333, 0.5, 0.4907], ["C", 0.0, 0.8333, 0.4907], ["C", 0.0, 0.3333, 0.4907], ["Si", 0.1667, 0.6667, 0.4481], ["Si", 0.3333, 0.0, 0.4481], ["Si", 0.1667, 0.1667, 0.4481], ["Si", 0.3333, 0.5, 0.4481], ["Si", 0.5, 0.8333, 0.4481], ["Si", 0.5, 0.3333, 0.4481], ["Si", 0.6667, 0.6667, 0.4481], ["Si", 0.8333, 0.0, 0.4481], ["Si", 0.6667, 0.1667, 0.4481], ["Si", 0.8333, 0.5, 0.4481], ["Si", 0.0, 0.8333, 0.4481], ["Si", 0.0, 0.3333, 0.4481], ["C", 1.0, 0.5, 0.434], ["C", 0.1667, 0.8333, 0.434], ["C", 0.0, 0.0, 0.434], ["C", 0.1667, 0.3333, 0.434], ["C", 0.3333, 0.6667, 0.434], ["C", 0.3333, 0.1667, 0.434], ["C", 0.5, 0.5, 0.434], ["C", 0.6667, 0.8333, 0.434], ["C", 0.5, 1.0, 0.434], ["C", 0.6667, 0.3333, 0.434], ["C", 0.8333, 0.6667, 0.434], ["C", 0.8333, 0.1667, 0.434], ["Si", 1.0, 0.5, 0.3913], ["Si", 0.1667, 0.8333, 0.3913], ["Si", 0.0, 0.0, 0.3913], ["Si", 0.1667, 0.3333, 0.3913], ["Si", 0.3333, 0.6667, 0.3913], ["Si", 0.3333, 0.1667, 0.3913], ["Si", 0.5, 0.5, 0.3913], ["Si", 0.6667, 0.8333, 0.3913], ["Si", 0.5, 1.0, 0.3913], ["Si", 0.6667, 0.3333, 0.3913], ["Si", 0.8333, 0.6667, 0.3913], ["Si", 0.8333, 0.1667, 0.3913], ["C", 0.1667, 0.6667, 0.377], ["C", 0.3333, 0.0, 0.377], ["C", 0.1667, 0.1667, 0.377], ["C", 0.3333, 0.5, 0.377], ["C", 0.5, 0.8333, 0.377], ["C", 0.5, 0.3333, 0.377], ["C", 0.6667, 0.6667, 0.377], ["C", 0.8333, 0.0, 0.377], ["C", 0.6667, 0.1667, 0.377], ["C", 0.8333, 0.5, 0.377], ["C", 0.0, 0.8333, 0.377], ["C", 0.0, 0.3333, 0.377], ["H", 0.1667, 0.6667, 0.3529], ["H", 0.3333, 0.0, 0.3529], ["H", 0.1667, 0.1667, 0.3529], ["H", 0.3333, 0.5, 0.3529], ["H", 0.5, 0.8333, 0.3529], ["H", 0.5, 0.3333, 0.3529], ["H", 0.6667, 0.6667, 0.3529], ["H", 0.8333, 0.0, 0.3529], ["H", 0.6667, 0.1667, 0.3529], ["H", 0.8333, 0.5, 0.3529], ["H", 0.0, 0.8333, 0.3529], ["H", 0.0, 0.3333, 0.3529], ["Si", 0.0019, 0.5037, 0.0009], ["Si", 0.1662, 0.8354, 0.0012], ["Si", 0.998, 0.9995, 0.9993], ["Si", 0.166, 0.3344, 0.9999], ["Si", 0.3338, 0.6678, 0.0021], ["Si", 0.332, 0.1653, 0.9998], ["Si", 0.4971, 0.4979, 0.9985], ["Si", 0.6655, 0.834, 0.0002], ["Si", 0.4995, 0.0, 0.9991], ["Si", 0.666, 0.335, 0.0002], ["Si", 0.8321, 0.6675, 0.9988], ["Si", 0.8347, 0.1714, 0.9988], ["C", 0.1675, 0.6693, 0.015], ["C", 0.3341, 0.0012, 0.0142], ["C", 0.1652, 0.1664, 0.0134], ["C", 0.3329, 0.4994, 0.0141], ["C", 0.5008, 0.835, 0.0146], ["C", 0.4983, 0.3332, 0.0137], ["C", 0.6642, 0.6656, 0.0132], ["C", 0.8331, 0.0024, 0.0131], ["C", 0.6667, 0.1676, 0.0133], ["C", 0.8333, 0.5017, 0.0139], ["C", 0.9984, 0.8342, 0.014], ["C", 0.0006, 0.3353, 0.0141], ["Si", 0.1667, 0.6671, 0.0572], ["Si", 0.3338, 0.0004, 0.0567], ["Si", 0.1662, 0.1663, 0.0564], ["Si", 0.3334, 0.4995, 0.0568], ["Si", 0.5004, 0.8339, 0.057], ["Si", 0.4995, 0.3333, 0.0565], ["Si", 0.6658, 0.6659, 0.0562], ["Si", 0.8334, 0.0006, 0.0563], ["Si", 0.6667, 0.1666, 0.0563], ["Si", 0.8332, 0.5004, 0.0566], ["Si", 0.9994, 0.8335, 0.0566], ["Si", 0.9999, 0.3334, 0.0567], ["C", 0.1667, 0.5, 0.0709], ["C", 0.3333, 0.8333, 0.0709], ["C", 0.1667, 1.0, 0.0709], ["C", 0.3333, 0.3333, 0.0709], ["C", 0.5, 0.6667, 0.0709], ["C", 0.5, 0.1667, 0.0709], ["C", 0.6667, 0.5, 0.0709], ["C", 0.8333, 0.8333, 0.0709], ["C", 0.6667, 1.0, 0.0709], ["C", 0.8333, 0.3333, 0.0709], ["C", 0.0, 0.6667, 0.0709], ["C", 0.0, 0.1667, 0.0709], ["Si", 0.1667, 0.5, 0.1137], ["Si", 0.3333, 0.8333, 0.1137], ["Si", 0.1667, 1.0, 0.1137], ["Si", 0.3333, 0.3333, 0.1137], ["Si", 0.5, 0.6667, 0.1137], ["Si", 0.5, 0.1667, 0.1137], ["Si", 0.6667, 0.5, 0.1137], ["Si", 0.8333, 0.8333, 0.1137], ["Si", 0.6667, 1.0, 0.1137], ["Si", 0.8333, 0.3333, 0.1137], ["Si", 0.0, 0.6667, 0.1137], ["Si", 0.0, 0.1667, 0.1137], ["C", 0.1667, 0.6667, 0.1279], ["C", 0.3333, 0.0, 0.1279], ["C", 0.1667, 0.1667, 0.1279], ["C", 0.3333, 0.5, 0.1279], ["C", 0.5, 0.8333, 0.1279], ["C", 0.5, 0.3333, 0.1279], ["C", 0.6667, 0.6667, 0.1279], ["C", 0.8333, 0.0, 0.1279], ["C", 0.6667, 0.1667, 0.1279], ["C", 0.8333, 0.5, 0.1279], ["C", 0.0, 0.8333, 0.1279], ["C", 0.0, 0.3333, 0.1279], ["Si", 0.1667, 0.6667, 0.1705], ["Si", 0.3333, 0.0, 0.1705], ["Si", 0.1667, 0.1667, 0.1705], ["Si", 0.3333, 0.5, 0.1705], ["Si", 0.5, 0.8333, 0.1705], ["Si", 0.5, 0.3333, 0.1705], ["Si", 0.6667, 0.6667, 0.1705], ["Si", 0.8333, 0.0, 0.1705], ["Si", 0.6667, 0.1667, 0.1705], ["Si", 0.8333, 0.5, 0.1705], ["Si", 0.0, 0.8333, 0.1705], ["Si", 0.0, 0.3333, 0.1705], ["C", 1.0, 0.5, 0.1846], ["C", 0.1667, 0.8333, 0.1846], ["C", 0.0, 0.0, 0.1846], ["C", 0.1667, 0.3333, 0.1846], ["C", 0.3333, 0.6667, 0.1846], ["C", 0.3333, 0.1667, 0.1846], ["C", 0.5, 0.5, 0.1846], ["C", 0.6667, 0.8333, 0.1846], ["C", 0.5, 1.0, 0.1846], ["C", 0.6667, 0.3333, 0.1846], ["C", 0.8333, 0.6667, 0.1846], ["C", 0.8333, 0.1667, 0.1846], ["Si", 1.0, 0.5, 0.2273], ["Si", 0.1667, 0.8333, 0.2273], ["Si", 0.0, 0.0, 0.2273], ["Si", 0.1667, 0.3333, 0.2273], ["Si", 0.3333, 0.6667, 0.2273], ["Si", 0.3333, 0.1667, 0.2273], ["Si", 0.5, 0.5, 0.2273], ["Si", 0.6667, 0.8333, 0.2273], ["Si", 0.5, 1.0, 0.2273], ["Si", 0.6667, 0.3333, 0.2273], ["Si", 0.8333, 0.6667, 0.2273], ["Si", 0.8333, 0.1667, 0.2273], ["C", 0.1667, 0.6667, 0.2416], ["C", 0.3333, 0.0, 0.2416], ["C", 0.1667, 0.1667, 0.2416], ["C", 0.3333, 0.5, 0.2416], ["C", 0.5, 0.8333, 0.2416], ["C", 0.5, 0.3333, 0.2416], ["C", 0.6667, 0.6667, 0.2416], ["C", 0.8333, 0.0, 0.2416], ["C", 0.6667, 0.1667, 0.2416], ["C", 0.8333, 0.5, 0.2416], ["C", 0.0, 0.8333, 0.2416], ["C", 0.0, 0.3333, 0.2416], ["H", 0.1667, 0.6667, 0.2657], ["H", 0.3333, 0.0, 0.2657], ["H", 0.1667, 0.1667, 0.2657], ["H", 0.3333, 0.5, 0.2657], ["H", 0.5, 0.8333, 0.2657], ["H", 0.5, 0.3333, 0.2657], ["H", 0.6667, 0.6667, 0.2657], ["H", 0.8333, 0.0, 0.2657], ["H", 0.6667, 0.1667, 0.2657], ["H", 0.8333, 0.5, 0.2657], ["H", 0.0, 0.8333, 0.2657], ["H", 0.0, 0.3333, 0.2657], ["O", 0.6077, 0.7618, 0.9033], ["O", 0.8772, 0.7686, 0.8329], ["Sc", 0.6888, 0.0338, 0.6859], ["O", 0.613, 0.4407, 0.8339], ["Sc", 0.2549, 0.7549, 0.763], ["O", 0.1019, 0.3167, 0.84], ["Sc", 0.5708, 0.8402, 0.75], ["O", 0.171, 0.8316, 0.6558], ["O", 0.7411, 0.0457, 0.8354], ["O", 0.5056, 0.1132, 0.8413], ["O", 0.663, 0.8356, 0.9627], ["Sc", 0.5219, 0.1684, 0.7386], ["O", 0.0161, 0.2883, 0.7677], ["O", 0.0436, 0.0543, 0.9058], ["Sc", 0.5057, 0.8405, 0.9374], ["Sc", 0.3233, 0.9921, 0.8709], ["O", 0.8407, 0.6681, 0.6575], ["Sc", 0.442, 0.7477, 0.8753], ["O", 0.476, 0.4803, 0.6554], ["Lu", 0.0204, 0.6682, 0.6872], ["O", 0.0276, 0.5129, 0.7178], ["O", 0.3288, 0.6695, 0.9136], ["Lu", 0.0078, 0.3517, 0.6844], ["O", 0.4887, 0.9467, 0.8908], ["O", 0.5291, 0.6807, 0.8401], ["O", 0.34, 0.1585, 0.6552], ["Lu", 0.4015, 0.5839, 0.6898], ["O", 0.8424, 0.2037, 0.7161], ["O", 0.8792, 0.2335, 0.9002], ["Lu", 0.8353, 0.3658, 0.9328], ["O", 0.2085, 0.5764, 0.7854], ["Lu", 0.2984, 0.5213, 0.8219], ["Sc", 0.9335, 0.1958, 0.8114], ["Lu", 0.6193, 0.5803, 0.8716], ["O", 0.1706, 0.8464, 0.8451], ["O", 0.8301, 0.6748, 0.9622], ["Lu", 0.9018, 0.0782, 0.7465], ["O", 0.2379, 0.123, 0.8423], ["Sc", 0.0035, 0.1898, 0.9324], ["Sc", 0.5963, 0.072, 0.8034], ["O", 0.7202, 0.0162, 0.7752], ["Sc", 0.1738, 0.9968, 0.9346], ["O", 0.5268, 0.0061, 0.7158], ["O", 0.3843, 0.1776, 0.7099], ["Lu", 0.497, 0.3076, 0.9306], ["O", 0.1656, 0.8383, 0.9641], ["O", 0.378, 0.6676, 0.734], ["Sc", 0.7827, 0.786, 0.686], ["Lu", 0.3534, 0.9807, 0.6834], ["Lu", 0.7173, 0.5934, 0.7479], ["O", 0.4346, 0.4301, 0.8981], ["O", 0.9592, 0.0201, 0.7967], ["Lu", 0.1838, 0.1739, 0.6846], ["O", 0.3273, 0.1577, 0.9625], ["O", 0.1521, 0.3184, 0.6543], ["O", 0.4977, 0.9887, 0.9623], ["Sc", 0.0589, 0.4283, 0.8748], ["O", 0.1459, 0.866, 0.7794], ["O", 0.1676, 0.8419, 0.9058], ["Lu", 0.2389, 0.4355, 0.7551], ["O", 0.5014, 0.1793, 0.7814], ["O", 0.6668, 0.8389, 0.6572], ["O", 0.6532, 0.2974, 0.9022], ["O", 0.3481, 0.3888, 0.79], ["Sc", 0.8008, 0.4656, 0.8169], ["O", 0.8488, 0.1896, 0.9615], ["Lu", 0.8056, 0.8054, 0.931], ["O", 0.9995, 0.9956, 0.6586], ["O", 0.3358, 0.6688, 0.9649], ["O", 0.6645, 0.3386, 0.9633], ["Sc", 0.0786, 0.894, 0.7407], ["Lu", 0.8774, 0.3816, 0.7518], ["O", 0.5208, 0.0027, 0.6549], ["O", 0.4443, 0.882, 0.7798], ["O", 0.1995, 0.834, 0.7183], ["Lu", 0.7395, 0.8457, 0.814], ["O", 0.7921, 0.2818, 0.7999], ["Lu", 0.5575, 0.3772, 0.6854], ["O", 0.7334, 0.9087, 0.7153], ["Sc", 0.2083, 0.2151, 0.8807], ["O", 0.2284, 0.3791, 0.7079], ["O", 0.0126, 0.5429, 0.9063], ["O", 0.1669, 0.3354, 0.9624], ["Sc", 0.1598, 0.6812, 0.936], ["O", 0.9956, 0.9988, 0.9612], ["O", 0.4812, 0.4824, 0.961], ["O", 0.1606, 0.3507, 0.9049], ["Sc", 0.328, 0.4915, 0.9332], ["O", 0.0007, 0.505, 0.655], ["O", 0.6713, 0.3323, 0.6553], ["Sc", 0.078, 0.9234, 0.8178], ["O", 0.0109, 0.5142, 0.964], ["O", 0.8538, 0.5481, 0.7751], ["Lu", 0.9968, 0.692, 0.8735], ["O", 0.6605, 0.7314, 0.7718], ["O", 0.6741, 0.372, 0.7282], ["Lu", 0.4273, 0.2619, 0.8154], ["O", 0.2447, 0.6048, 0.8586], ["O", 0.8391, 0.1741, 0.6556], ["O", 0.8123, 0.6719, 0.896], ["O", 0.3293, 0.6664, 0.6562], ["O", 0.6074, 0.5935, 0.7058], ["O", 0.0716, 0.0615, 0.7246], ["Lu", 0.6729, 0.1417, 0.8751], ["O", 0.3232, 0.1351, 0.9024], ["O", 0.8987, 0.7382, 0.7194], ["O", 0.9308, 0.4883, 0.8494]]}, "definitions": "The barrier for holes is the channel's valence edge less the insulator's, and that for electrons is the insulator's conduction edge less the channel's. By our own rule, the glass's valence edge passes over one filled level for every 20 anions, which in oxides usually puts it 0.2 to 0.7 eV under the highest, and with nitrogen can put it further. Its conduction edge passes over up to as many empty levels that are spread over fewer than ten atoms.", "run_times": ["r²SCAN and HSE06 on the channel's crystal (8 atoms): 8 s on 16 vCPUs (Intel Xeon).", "melt, quench and vibrations of the glass with PET-MAD, 6 runs (105 atoms): 1,645 to 2,265 s each on 4 vCPUs (AMD EPYC).", "r²SCAN relaxation of the glass in the DFT code, 6 runs (105 atoms): 235 to 772 s each on 16 vCPUs (AMD EPYC, Intel Xeon).", "levels of the glass in the DFT code, once with HSE06 and twice with dielectric-dependent PBE0, 6 runs (105 atoms): 438 to 767 s each on 16 vCPUs (AMD EPYC, Intel Xeon).", "melt and quench of the insulator on the channel with PET-MAD, 10 runs (275 atoms): 1,118 to 1,828 s each on 16 vCPUs (AMD EPYC).", "r²SCAN relaxation of the stack in the DFT code, 10 runs (371 atoms): 284 to 699 s each on 16 vCPUs (AMD EPYC, Intel Xeon)."]}